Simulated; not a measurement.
{"formula": "Sr3YAl8", "space_group": "R3m", "property": "optical response and colour of a metal", "method": {"name": "r²SCAN", "program": "dft", "known_error": "In our tests on 21 metals, its reflectance near 633 nm missed the measured one by 4 percentage points in the median, but by 19 to 28 in copper, TiN and AuAl₂, and in an earlier test by 38 in VN."}, "notes": ["The spectrum is that of independent particles, without local fields or spin–orbit coupling. The free electrons' damping isn't calculated, but taken as 0.1 eV. The transitions between bands are smeared by 0.1 eV, and their lifetimes, which would smooth peaks and dips, are left out.", "A reflectance is a flat surface's at normal incidence, and the colour is that of its mirror reflection in daylight. They and ε are means over polarisations. The film is free-standing and has that mean ε, and the sunlight is AM1.5G. The sphere is far smaller than the wavelength, and a value for a range is a mean over photon energy. The dip is the lowest clear local minimum from 390 to 750 nm, and its place is only rough.", "The lowest plasmon is taken as the first energy at which ε₁ rises through zero with an ε₂ under 2, or under 5 if that zero is sharp. The strongest peak of energy loss can lie far higher. Over 8 eV ε₁ often grazes zero, so the plasmon can be many eV wide, and another zero could have counted. Its energy hasn't been tested against measurement."], "values": {"unscreened_plasma_energy_of_free_electrons_eV": 4.4, "least_unscreened_plasma_energy_over_polarisations_eV": 4.13, "polarisation_of_plasmon_and_onset": "none, as they are those of the mean ε", "lowest_plasmon_eV": 12.95, "interband_onset_eV": null, "reflectance_percent": {"450 nm": 58, "550 nm": 56, "633 nm": 57, "650 nm": 57}, "permittivity_at_633_nm": {"ε1": -3.4, "ε2": 19}, "dip_in_reflectance": {"wavelength_nm": 570, "reflectance_percent": 55}, "interband_ε2": {"0.5 eV": 95, "0.75 eV": 46, "1 eV": 27, "1.25 eV": 21, "1.5 eV": 24, "2 eV": 19, "3 eV": 12, "5 eV": 5.3}, "plasmonic_quality_−ε1/ε2_at_633_nm": 0.18, "colour_CIELAB": {"L*": 80, "a*": -2, "b*": -1, "C*": 2}, "sunlight_absorbed_by_an_opaque_piece_percent": 37, "daylight_through_a_10_nm_film_percent": 22, "width_of_hyperbolic_range_eV": 0.0, "absorption_of_a_small_sphere_in_water_um2_per_um3": {"400 to 700 nm": 16, "700 to 1350 nm": 5.7}, "mean_interband_ε2_from_800_to_2500_nm": 38}, "structure": {"cell": {"a": 5.768, "c": 28.16}, "sites": [["Sr", "3a", 0, 0, 0], ["Sr", "3a", 0, 0, 0.1245], ["Sr", "3a", 0, 0, 0.499], ["Y", "3a", 0, 0, 0.6243], ["Al", "3a", 0, 0, 0.3118], ["Al", "3a", 0, 0, 0.8117], ["Al", "9b", 0.166, 0.834, 0.8975], ["Al", "9b", 0.1683, 0.8317, 0.393]], "relaxed_in": "r²SCAN", "starting_structure": "a calculated one, made by putting other elements into a structure from the Materials Project or the Crystallography Open Database and relaxing it with the learned potential PET-OMat"}, "ground_state": {"method": "r²SCAN", "program": "dft", "energy_above_hull_meV_per_atom": 37, "magnetic_order": "none"}, "notes_on_the_results": {"notes": ["The free electrons' plasma energy is 4.40 eV (4.5 across c and 4.1 along c). With the transitions between bands, the lowest plasmon lies at 12.95 eV, where the mean ε₁ rises through zero and ε₂, with the free electrons' part, is 0.15.", "The mean ε₂ of the transitions between bands is already over 1 at 0.3 eV, the lowest energy that is looked at, so no onset is given. A clear window, in which it stays under 1 just above the plasmon, is looked for only where the plasmon lies under 5 eV.", "The absorption of a small sphere of it in water has no strong, clear peak between 0.5 and 5 eV, but rises to 73 μm² per μm³ by 5 eV. The sphere's plasmon needs ε₁ near −3.5 and a small ε₂."]}, "run_times": {"this_property": ["r²SCAN single point with independent-particle optics (12 atoms, 256 k-points, 133 bands, k·p interpolation between the k-points): 87 s on 4 vCPUs (AMD EPYC)."]}}